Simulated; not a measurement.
{"title": "CH₃Cl breaking its C–Cl bond, on bare β-Mo₂N(001)", "sort": "an etchant's dissociation", "process": "chemical etching, by neutral molecules or atoms in a vacuum, with no ions, light or solvent", "equation": "the surface + CH₃Cl(g) → CH₃ (on 2 Mo) + Cl (on 2 Mo)", "notation": "A star marks an atom that is bound to the rest of the solid, a dot a dangling bond, and (g) one molecule or atom in the gas.", "surface": "bare β-Mo₂N(001).", "molecules": ["CH₃Cl, chloromethane"], "series": [{"series": "A molecule breaks one of its bonds on a bare surface (the surface: bare β-Mo₂N(001))", "what_changes": "the etchant", "here": "CH₃Cl"}, {"series": "A molecule breaks one of its bonds on a bare surface (the etchant: CH₃Cl)", "what_changes": "the surface and its site", "here": "bare β-Mo₂N(001)"}], "method": {"slab": "The slab was cut from the bulk crystal, with 4 atomic layers. The lowest 2 are held at the bulk's places. The best arrangements from annealing with the learned potential PET-MAD-S were at most 0.01 eV lower in DFT. For this record DFT relaxed all but the 48 held atoms of the slab's 96 (Mo₆₄N₃₂), in a periodic cell of 12.01 by 12.01 Å at 90° (1.44 nm²) that is 22.5 Å high.", "dft": "Plane-wave PAW DFT, with a cutoff of 510 eV (around which the plane waves fade out), a 3×3 mesh of k-points centred on Γ, Gaussian smearing of 0.2 eV and a dipole correction. Each gas is one molecule in a box, at the same cutoff. Structures were converged on r²SCAN+rVV10's own forces, to 0.03 eV/Å unless a doubt says otherwise, by our optimiser, in which a learned potential only chooses the next point. Each energy is then a single point with a search for lower electronic states, magnetic ones included. The values in rev-vdW-DF2 and RPBE are such single points on r²SCAN+rVV10's structures, and not those methods' own minima or saddles. RPBE has no dispersion term, so can put a state that dispersion binds, as it does a large adsorbed molecule, far too high.", "search": "Paths were searched with the potential PET-MAD (PET-MAD-S 1.6, learned from r²SCAN without spin), with D3(BJ) added. From 6 choices of reacting atoms it relaxed 328 poses with the bonds half made, tried to climb from 52 of them to saddles, and drove the bonds from 30 other starts, and found 49 paths, repeats included. The choices were of these sorts: with only Cl drawn to Mo; with Cl drawn to Mo and C to N; with Cl drawn to Mo and C to Mo. 7 of the lowest paths were then tried in DFT. The record gives one that runs downhill from the gas if there is one, and otherwise the lowest, preferring those without side reactions. Each saddle has a negative curvature in DFT, and was followed down on both sides. A lower path, or another reaction altogether, may exist. Any barrier between the gas and the path's start wasn't searched for in DFT. Beside those counts, a second search from 40 new starts, with another learned potential, offered DFT no further path. DFT's search for the path ran out of steps or time, and left lower saddles that it had converged but not followed. They may belong to other motions, such as a fragment's hop. The lowest product was sought from poses of the whole gas, and then by 382 relaxations in another learned potential, with the fragments set down at random sites or as in like cases' products. DFT relaxed 4 of the forms that those searches gave. The times that are listed leave out those searches' runs on the potentials.", "zero_point_terms": "They are harmonic, from the vibrations of 14 atoms at and around the reacting bonds, with all the others held.", "warnings": "The optimiser's points go through the program's interface for dynamics, which can warn of a trajectory's energy whenever the search jumps to an unrelated structure. A real change of electronic state at a given structure shows against its single point, and is then listed as a doubt."}, "known_errors": ["This sort of step hasn't been checked against measurements. Where 17 saddles from the same search were set against experiments, mostly for small molecules on silicon and metals, r²SCAN+rVV10's energy from the gas was off by 0.38 eV on average (70% of their mean size), and too low in 16. In a related check of 14 measured bonds of H, O, Cl and I atoms to metals, r²SCAN+rVV10 overbound by a mean 12% (28% in the four with a halogen), where RPBE erred by 5%.", "In a random 44 steps with a whole barrier, a harder search from another seed moved that by a mean 0.04 eV (3%), and lowered no highest saddle by over 0.05 eV, but in two it found only a barrier 0.3 or 0.5 eV (5 or 48%) higher. Of eight with a partial or stray path, it lowered one by 1.05 eV (75% of those barriers' mean). Of 11 with no barrier, it gave a saddle in one. ", "Energies are electronic ones, extrapolated to no smearing, with no zero-point, thermal or entropy terms and no spin–orbit coupling. They hold for this slab and coverage, and the slab's size wasn't varied for this case."], "doubts": ["Some of these results are doubtful; see the notes after them."], "reacting_bonds": {"mechanism_searched": "One C–Cl bond parts. The halves were drawn towards open atoms of the surface, but are free to end anywhere, or to part further.", "site_and_mechanism": "with Cl drawn to Mo and C to N", "bonds_to_break": ["Cl101–C97"], "pairs_that_the_search_drew_together": ["Mo73–Cl101", "N82–C97"]}, "outcome": "One saddle was found on the path.", "values": [{"quantity": "barrier", "definition": "The energy of the saddle less that of the path's start.", "eV": {"r²SCAN+rVV10": 0.49, "rev-vdW-DF2": 0.47, "RPBE": 0.39}, "agreement": "The slab's 2 methods with dispersion span 0.02 eV, or 4% of r²SCAN+rVV10's value.", "zero_point_term_to_add_eV": {"r²SCAN+rVV10": -0.11}}, {"quantity": "saddle's energy from the gas", "definition": "The energy of the saddle less that of the reactants apart. It's negative where the saddle lies below the gas's level.", "eV": {"r²SCAN+rVV10": -0.3, "rev-vdW-DF2": -0.22, "RPBE": 0.34}, "agreement": "The slab's 2 methods with dispersion agree on the sign, and span 0.08 eV, or 27% of r²SCAN+rVV10's value. RPBE, without dispersion, has the opposite sign to r²SCAN+rVV10.", "zero_point_term_to_add_eV": {"r²SCAN+rVV10": -0.08}}, {"quantity": "reverse barrier", "definition": "The energy of the saddle less that of the path's end.", "eV": {"r²SCAN+rVV10": 2.51, "rev-vdW-DF2": 2.26, "RPBE": 1.84}, "agreement": "The slab's 2 methods with dispersion span 0.25 eV, or 10% of r²SCAN+rVV10's value.", "zero_point_term_to_add_eV": {"r²SCAN+rVV10": -0.02}}, {"quantity": "adsorption energy", "definition": "The energy of the path's start less that of the reactants apart. It's negative where the gas binds, before it reacts. Only places near the reacting sites were searched.", "eV": {"r²SCAN+rVV10": -0.79, "rev-vdW-DF2": -0.7, "RPBE": -0.05}, "agreement": "The slab's 2 methods with dispersion agree on the sign, and span 0.09 eV, or 11% of r²SCAN+rVV10's value. RPBE, without dispersion, has the same sign as r²SCAN+rVV10.", "zero_point_term_to_add_eV": {"r²SCAN+rVV10": 0.03}}, {"quantity": "reaction energy", "definition": "The energy of the path's end less that of the reactants apart. It's negative where the step releases energy. The product is the minimum in which this path ends, and may not be the lowest.", "eV": {"r²SCAN+rVV10": -2.81, "rev-vdW-DF2": -2.49, "RPBE": -1.5}, "agreement": "The slab's 2 methods with dispersion agree on the sign, and span 0.32 eV, or 11% of r²SCAN+rVV10's value. RPBE, without dispersion, has the same sign as r²SCAN+rVV10.", "zero_point_term_to_add_eV": {"r²SCAN+rVV10": -0.06}}], "rate_constants": {"about": "log₁₀ of rates in s⁻¹ over one saddle at one site, by harmonic transition-state theory. Each takes its method's energies, and r²SCAN+rVV10's quantum vibrations of the atoms that the zero-point terms cover, with those under 50 cm⁻¹ raised to that. The spread is that of the methods with dispersion. It isn't the whole error, since tunnelling, other paths, anharmonic motion and the other atoms' entropy are left out. None is given where a barrier is too low for the theory, or from a molecule that the method binds by under 3kT. They haven't been checked against measurements, and aren't rates of growth or etching.", "tables": [{"of": "From the path's start over the saddle. The molecule can desorb instead, so this doesn't rank gases by how readily they react.", "rates": [{"celsius": 25, "log10_per_second": {"r²SCAN+rVV10": 6.9, "rev-vdW-DF2": 7.2, "RPBE": null}, "spread_in_decades": 0.3}, {"celsius": 250, "log10_per_second": {"r²SCAN+rVV10": 10.0, "rev-vdW-DF2": 10.2, "RPBE": null}, "spread_in_decades": 0.2}, {"celsius": 600, "log10_per_second": {"r²SCAN+rVV10": 11.7, "rev-vdW-DF2": 11.8, "RPBE": null}, "spread_in_decades": 0.1}]}, {"of": "Backwards from the path's end over the saddle.", "rates": [{"celsius": 25, "log10_per_second": {"r²SCAN+rVV10": -28.1, "rev-vdW-DF2": -24.0, "RPBE": -16.9}, "spread_in_decades": 4.1}, {"celsius": 250, "log10_per_second": {"r²SCAN+rVV10": -9.6, "rev-vdW-DF2": -7.3, "RPBE": -3.2}, "spread_in_decades": 2.3}, {"celsius": 600, "log10_per_second": {"r²SCAN+rVV10": 0.2, "rev-vdW-DF2": 1.6, "RPBE": 4.0}, "spread_in_decades": 1.4}]}]}, "notes": ["Where two minima follow each other on the path, the saddle between them wasn't located. They can differ in conformation or in bonding.", "A separate search over sites and conformers found no product of this equation alone that lies more than 0.1 eV below this path's.", "rev-vdW-DF2's values are less sure, since the program warned of the path's start and the saddle (density in vacuum).", "In rev-vdW-DF2 the atoms' moments differ much from r²SCAN+rVV10's in the surface before the step, the path's start, the saddle and the path's end.", "RPBE's values are less sure, since the program warned of the path's start and the saddle (density in vacuum, unconfirmed state).", "In RPBE the atoms' moments differ much from r²SCAN+rVV10's in the surface before the step, the path's start, the saddle and the path's end."], "states": {"about": "All of these are r²SCAN+rVV10's, unless a key names another method. An atom's number is its place in the cell, and a bonded neighbour is any atom within about 1.3 times the sum of the covalent radii, which at a saddle can be a mere contact. Energies count from the surface before the step, with any arriving gas far away. An imaginary wavenumber is from DFT's curvature along a direction that the optimiser's model gave, so its size is a lower limit. Stiff vibrations are the harmonic ones above 1300 cm⁻¹, of the atoms around the reacting bonds alone. Atoms' moments are Hirshfeld's. Where a molecule has no bound empty level, its LUMO is a state of its box. A d band's centre is taken from 10 eV below the Fermi level to 5 eV above. The dipole is the whole cell's, and is positive where its positive end is on top.", "in_order": [{"state": "the surface before the step", "is": "a minimum", "bonded_neighbours_Å": {"Mo73": "N82 2.16, N85 2.16, Mo66 2.69, Mo65 2.69", "N82": "Mo94 2.15, Mo91 2.15, Mo78 2.16, Mo73 2.16, Mo49 2.18"}, "bader_charges_e": {"Mo73": 0.62, "N82": -1.52}, "moments_muB": {"cell": 0.0, "Mo73": 0.02, "N82": 0.0}, "work_function_eV": 3.78, "d_band_centres_from_the_fermi_level_eV": {"Mo73": -0.56}, "cell's_moment_by_method_muB": {"r²SCAN+rVV10": 0.0, "rev-vdW-DF2": 0.0, "RPBE": 0.0}, "dipole_e_Å": 0.29}, {"state": "the arriving gas", "is": "a molecule of CH₃Cl", "lengths_Å": {"Cl101–C97": 1.78}, "stiff_vibrations_per_cm": [1375, 1478, 1480, 3066, 3168, 3169], "bonded_neighbours_Å": {"C97": "H100 1.09, H99 1.09, H98 1.09, Cl101 1.78", "Cl101": "C97 1.78"}, "bader_charges_e": {"C97": 0.17, "Cl101": -0.3}, "homo_lumo_gap_eV": {"r²SCAN+rVV10": 7.02}}, {"state": "the path's start", "is": "a minimum", "energy_eV": -0.79, "lengths_Å": {"Cl101–C97": 1.81, "Mo73–Cl101": 3.93, "N82–C97": 6.48}, "stiff_vibrations_per_cm": [1343, 1446, 1461, 3035, 3147, 3165], "bonded_neighbours_Å": {"Mo73": "N85 2.15, N82 2.16, Mo66 2.68, Mo65 2.71", "N82": "Mo94 2.15, Mo91 2.15, Mo78 2.16, Mo73 2.16, Mo49 2.18", "C97": "H98 1.09, H99 1.09, H100 1.09, Cl101 1.81", "Cl101": "C97 1.81, Mo89 2.57"}, "bader_charges_e": {"Mo73": 0.63, "N82": -1.52, "C97": 0.11, "Cl101": -0.33, "sum over the atoms from the gas": -0.05}, "moments_muB": {"cell": 0.13, "Mo73": 0.03, "N82": 0.0, "C97": 0.0, "Cl101": 0.0}, "work_function_eV": 3.36, "dipole_e_Å": 0.63, "other_bonds_since_the_reactants": "Mo89–Cl101 formed"}, {"state": "intermediate 1", "is": "a minimum", "energy_eV": -0.79, "lengths_Å": {"Cl101–C97": 1.81, "Mo73–Cl101": 4.17, "N82–C97": 4.53}, "other_bonds_since_the_reactants": "Mo89–Cl101 formed"}, {"state": "the saddle", "is": "a saddle", "energy_eV": -0.3, "lengths_Å": {"Cl101–C97": 2.32, "Mo73–Cl101": 4.54, "N82–C97": 5.9}, "imaginary_wavenumber_per_cm": 346, "stiff_vibrations_per_cm": [1412, 1413, 3097, 3270, 3272], "bonded_neighbours_Å": {"Mo73": "N85 2.13, N82 2.17, Mo66 2.68, Mo65 2.70", "N82": "Mo91 2.14, Mo94 2.14, Mo78 2.16, Mo73 2.17, Mo49 2.18", "C97": "H99 1.08, H100 1.08, H98 1.08", "Cl101": "Mo89 2.45"}, "bader_charges_e": {"Mo73": 0.63, "N82": -1.52, "C97": -0.03, "Cl101": -0.53, "sum over the atoms from the gas": -0.44}, "moments_muB": {"cell": -2.75, "Mo73": 0.05, "N82": 0.0, "C97": -0.42, "Cl101": -0.02}, "work_function_eV": 3.74, "dipole_e_Å": 0.32, "other_bonds_since_the_reactants": "Mo89–Cl101 formed"}, {"state": "the path's end", "is": "a minimum", "energy_eV": -2.81, "lengths_Å": {"Cl101–C97": 4.11, "Mo73–Cl101": 5.47, "N82–C97": 4.19}, "stiff_vibrations_per_cm": [1351, 1428, 2687, 2932, 3062], "bonded_neighbours_Å": {"Mo73": "N82 2.16, N85 2.16, Mo66 2.67, Mo65 2.71", "N82": "Mo91 2.13, Mo94 2.13, Mo73 2.16, Mo78 2.16, Mo49 2.19", "C97": "H99 1.09, H98 1.11, H100 1.13, Mo89 2.24, Mo80 2.55", "Cl101": "Mo92 2.55, Mo76 2.62"}, "bader_charges_e": {"Mo73": 0.66, "N82": -1.52, "C97": -0.42, "Cl101": -0.66, "sum over the atoms from the gas": -1.13}, "moments_muB": {"cell": 0.06, "Mo73": 0.03, "N82": 0.0, "C97": 0.0, "Cl101": 0.0}, "work_function_eV": 3.92, "dipole_e_Å": 0.19, "other_bonds_since_the_reactants": "Mo76–Cl101, Mo80–C97, Mo80–H100, Mo89–C97 and Mo92–Cl101 formed"}]}, "structures": {"about": "Positions in Å of the reacting groups and the atoms that hold them, with the vacuum along +z. The minima and saddles are r²SCAN+rVV10's. The slab is periodic in its plane, so two bonded atoms may be printed a cell apart.", "the path's start": "Mo49 3.00 3.00 10.18; Mo65 3.00 -0.01 10.31; Mo66 6.01 3.00 10.30; Mo73 4.52 1.52 11.96; Mo76 7.52 -1.49 11.96; Mo78 1.50 4.50 11.96; Mo80 1.49 -1.51 11.96; N82 3.00 3.00 12.36; N85 6.03 0.02 12.30; Mo89 4.49 -1.49 12.11; Mo91 4.50 4.51 12.07; Mo92 7.50 -4.50 12.06; Mo94 1.51 1.49 12.07; C97 5.90 -1.94 15.40; H98 5.78 -1.90 16.48; H99 6.04 -2.95 15.03; H100 6.69 -1.27 15.06; Cl101 4.36 -1.33 14.67", "the saddle": "Mo49 3.00 3.01 10.18; Mo65 3.01 0.00 10.31; Mo66 6.00 2.99 10.30; Mo73 4.51 1.51 11.96; Mo76 7.50 -1.51 11.97; Mo78 1.50 4.50 11.96; Mo80 1.50 -1.51 11.96; N82 3.00 3.00 12.37; N85 6.02 0.03 12.28; Mo89 4.56 -1.57 12.11; Mo91 4.51 4.48 12.07; Mo92 7.52 -4.52 12.06; Mo94 1.52 1.49 12.06; C97 4.26 -1.32 16.18; H98 4.61 -1.96 16.97; H99 4.68 -0.33 16.10; H100 3.24 -1.46 15.84; Cl101 5.29 -2.28 14.34", "the path's end": "Mo49 3.01 3.01 10.18; Mo65 3.00 0.02 10.29; Mo66 6.00 3.00 10.31; Mo73 4.51 1.53 11.96; Mo76 7.46 -1.58 12.00; Mo78 1.51 4.51 11.96; Mo80 1.60 -1.46 12.00; N82 2.99 3.01 12.37; N85 6.03 0.05 12.37; Mo89 4.46 -1.39 12.12; Mo91 4.47 4.51 12.07; Mo92 7.39 -4.44 12.09; Mo94 1.48 1.54 12.05; C97 3.19 -0.89 13.90; H98 3.79 -1.57 14.52; H99 3.21 0.10 14.36; H100 2.15 -1.28 14.09; Cl101 6.71 -3.00 14.07"}, "notes_on_the_results": {"doubts": ["In r²SCAN+rVV10 this slab is slightly lower with weak magnetic moments, which may be an artefact of the functional.", "The program warned of the electronic state or energy of intermediate 1 (density in vacuum).", "The program warned of the electronic state or energy of the saddle (density in vacuum, uncompensated moments).", "The program warned of the electronic state or energy of the path's end (unconfirmed state)."]}, "run_times": ["search for the step's paths with the learned potential PET-MAD and D3(BJ), 2 runs (101 atoms): 1,260 to 3,455 s each on 16 vCPUs (AMD EPYC).", "starts for a second search with the learned potential PET-MAD and D3(BJ), 2 runs (101 atoms): 383 to 463 s each on 8 vCPUs (AMD EPYC).", "searches for saddles and their ends with a learned potential, and not DFT, 2 runs (101 atoms): 78 to 105 s each on one shared H100.", "r²SCAN+rVV10 relaxation, with the learned potential PET-MAD choosing the steps (96 atoms): 227 s on 16 vCPUs (AMD EPYC).", "r²SCAN+rVV10 single point, with a search for lower electronic states (96 atoms): 11,494 s on 16 vCPUs (Intel Xeon).", "r²SCAN+rVV10 relaxation of a molecule in the DFT code, with the learned potential PET-MAD choosing the steps (5 atoms): 14 s on 8 vCPUs (AMD EPYC).", "r²SCAN+rVV10 single point of a molecule in the DFT code, with a search for lower electronic states (5 atoms): 18 s on 8 vCPUs (AMD EPYC).", "r²SCAN+rVV10 search for saddles and their ends in the DFT code, with the learned potential PET-MAD choosing the steps, 2 runs (101 atoms): 54,841 to 54,885 s each on 32 vCPUs (AMD EPYC, Intel Xeon).", "r²SCAN+rVV10 relaxation, with the learned potential PET-MAD choosing the steps, 10 runs (101 atoms): 1,133 to 4,144 s each on 32 vCPUs (AMD EPYC, AMD EPYC 9755, Intel Xeon, Intel Xeon 6975P-C).", "r²SCAN+rVV10 single point, with a search for lower electronic states, 14 runs (101 atoms): 1,086 to 5,305 s each on 32 vCPUs (AMD EPYC, AMD EPYC 9755, Intel Xeon, Intel Xeon 6975P-C, Intel Xeon Platinum 8488C).", "search for the lowest product with the learned potential PET-MAD and D3(BJ) (101 atoms): 471 s on 16 vCPUs (AMD EPYC).", "rev-vdW-DF2 single point of a molecule in the DFT code, with a search for lower electronic states (5 atoms): 15 s on 8 vCPUs (AMD EPYC).", "RPBE single point of a molecule in the DFT code, with a search for lower electronic states (5 atoms): 9 s on 8 vCPUs (AMD EPYC).", "rev-vdW-DF2 single point, with a search for lower electronic states, 3 runs (96 to 101 atoms): 207 to 416 s each on 32 vCPUs (AMD EPYC, AMD EPYC 9755).", "RPBE single point, with a search for lower electronic states, 3 runs (96 to 101 atoms): 492 to 817 s each on 32 vCPUs (AMD EPYC 9755, Intel Xeon).", "r²SCAN+rVV10 force constants by finite differences in the DFT code, 5 runs (101 atoms): 2,533 to 8,824 s each on 32 vCPUs (AMD EPYC, AMD EPYC 9755, Intel Xeon 6975P-C, Intel Xeon Platinum 8488C).", "r²SCAN+rVV10 force constants by finite differences in the DFT code (5 atoms): 63 s on 8 vCPUs (AMD EPYC).", "r²SCAN+rVV10 force constants by finite differences in the DFT code, 2 runs (96 atoms): 2,684 to 3,128 s each on 16 vCPUs (Intel Xeon, Intel Xeon 6975P-C).", "rev-vdW-DF2 single points on 3 structures in the DFT code, with a search for lower electronic states (101 atoms): 1,761 s on 32 vCPUs (Intel Xeon Platinum 8488C).", "RPBE single points on 3 structures in the DFT code, with a search for lower electronic states (101 atoms): 1,501 s on 32 vCPUs (Intel Xeon 6975P-C)."]}